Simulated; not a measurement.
{"formula": "NdB3O6", "space_group": "C2/c", "property": "doping limits", "method": {"name": "r²SCAN supercells of the charged native defects, at one k-point, corrected for their size, and set against HSE06's band edges", "program": "VASP 6.6.1, with our DFT code for the band edges and the permittivity, and pydefect 0.10.1 for the correction", "known_error": "Where two crystals' limits differed by 0.75 eV or more, the one with the lower value had reached the higher measured carrier density in 26 of 26 p-type pairs, mostly against three oxides, and 36 of 47 n-type ones, and in wide gaps the limits can be too hopeful by 0.7 eV or more."}, "notes": ["The limits are from vacancies of Nd, B and O; interstitial Nd, B and O; the antisites O on Nd, O on B, Nd on O and B on O. Net charges are in brackets, with any spin. With its electrons paired, each is taken at its usual charges, or, if it has none, at growing charges of both signs, up to one that is too great for it, and beyond 4 only as far as its ions' full charges lead. Unpaired electrons are tried where one of those states has a level for them. A listed state needn't be the defect's stable one anywhere in the gap, and at a high charge may include carriers that the host traps beside it. The supercell has 80 atoms, and its images lie 9.8 Å apart. There, at one mean-value k-point, away from Γ, VASP relaxed 119 defect structures with PBEsol, and then, with r²SCAN, each defect's best at each charge that it held. A relaxation stops, often at its first step in the second functional, once it is predicted to gain under 4 meV more in the first or 8 meV in the second, and that gain is counted. One that runs out of steps may have up to 50 meV left. The size correction (after Kumagai and Oba) uses a static permittivity of 7.7 to 8.6 by axis.", "A limit is the Fermi level at which the first of these native defects costs nothing, and says nothing of whether a dopant dissolves or is shallow.", "The remaining notes are on the crystal's structure and ground state.", "A real form can lie above another if it is made at high pressure or temperature. DFT can also misrank two forms, as r²SCAN puts rutile above anatase, and hcp Co above bcc.", "Nd is calculated as trivalent, with its 4f electrons held in the core, so their moment and levels are left out. Its PAW file is pslibrary's, regenerated with an added f projector that was set by agreement with VASP.", "The gap in r²SCAN is usually too narrow, but the 4f levels that are left out, above all Pr's and Tb's, can really lie inside a wide gap, and make the real one narrower still."], "caution": "Some of these results are doubtful; see the notes after them.", "structure": {"cell": {"a": 9.8, "b": 8.102, "c": 6.37, "beta": 126.56}, "sites": [["Nd", "4e", 0, 0.1984, 0.25], ["B", "4e", 0, 0.7791, 0.25], ["B", "8f", 0.2254, 0.433, 0.0839], ["O", "8f", 0.1022, 0.3123, 0.9926], ["O", "8f", 0.1056, 0.1118, 0.712], ["O", "8f", 0.2006, 0.4121, 0.5009]], "relaxed_in": "r²SCAN", "starting_structure": "a measured one from the Crystallography Open Database"}, "values": {"host_band_gap_eV": 7.38, "p_type_limit_above_valence_band_eV": 1.23, "n_type_limit_below_conduction_band_eV": 2.33, "growth_for_these_limits": "the best for each doping", "are_only_lower_bounds": true}, "ground_state": {"method": "r²SCAN", "program": "our DFT code", "energy_above_hull_meV_per_atom": 11, "magnetic_order_without_4f_moments": "none"}, "notes_on_the_results": {"notes": ["Aligned by the mean electrostatic potential, HSE06's valence-band top lies 0.86 eV below r²SCAN's, and its conduction-band bottom 0.28 eV above r²SCAN's, whose gap is 6.24 eV with the supercell's settings. The 4f electrons of Nd are held in the core, so any band edge, level or trapping that they would bring is left out. The chemical potentials are bounded by the crystal's competing phases, calculated in our DFT code with r²SCAN at 0 K, and by O₂ at 1000 K and 1 bar, with free energies from CODATA and the NIST-JANAF tables. Any lower form of its own formula is ignored.", "p-type limit: 1.23 eV, counted from the valence-band top into the gap. With the Fermi level there, the O vacancy (2+) costs nothing. This is in the growth that favours p-type doping most, with chemical potentials, counted from the elements at 0 K, of −8.90 eV for Nd, −4.70 eV for B and −1.10 eV for O, in equilibrium with O₂ gas at 1000 K and 1 bar and solid Nd₂B₈O₁₅ from the Materials Project.", "In that growth, with the Fermi level at the valence-band top, the formation energies, in the order in which the donors would pin it, are −2.46 eV for the O vacancy (2+), −2.04 eV for B on O (5+), −1.19 eV for interstitial B (3+), −0.08 eV for Nd on O (5+), 0.56 eV for B on O (4+, spin 1/2), 0.57 eV for interstitial Nd (3+), 2.61 eV for Nd on O (4+, spin 1/2), 2.34 eV for B on O (3+), 2.75 eV for interstitial B (2+, spin 1/2), 4.88 eV for Nd on O (3+), 1.95 eV for the O vacancy (+, spin 1/2), 4.72 eV for interstitial Nd (2+, spin 1/2), 5.30 eV for B on O (2+, spin 1/2), 7.72 eV for O on Nd (2+, spin 3/2), 9.09 eV for Nd on O (2+, spin 1/2), 4.73 eV for O on B (+), 8.25 eV for B on O (+), 9.03 eV for O on Nd (+, spin 1) and 14.27 eV for Nd on O (+). Around the O vacancy (2+), its 2 nearest B (at first 1.41 to 1.49 Å away) move about 0.45 Å outwards.", "n-type limit: 2.33 eV, counted from the conduction-band bottom into the gap. With the Fermi level there, interstitial O (2−) costs nothing. This is in the growth that favours n-type doping most, with chemical potentials, counted from the elements at 0 K, of −3.74 eV for Nd, −0.17 eV for B and −4.22 eV for O, in equilibrium with solid Nd₂B₄O₉ (structure by analogy) and solid B₆O from the Materials Project. The limit depends on how stable solid Nd₂B₄O₉ really is, for which only a predicted structure was used.", "In that growth, with the Fermi level at the conduction-band bottom, the formation energies, in the order in which the acceptors would pin it, are −4.66 eV for interstitial O (2−), −5.54 eV for the B vacancy (3−), −4.34 eV for the Nd vacancy (3−), −6.86 eV for O on Nd (5−), −3.03 eV for O on Nd (4−, spin 1/2), −0.89 eV for the B vacancy (2−, spin 1/2), −1.07 eV for B on O (3−), −0.85 eV for B on O (4−, spin 1/2), −0.06 eV for B on O (2−, spin 1/2), 0.33 eV for O on B (3−), 0.81 eV for the Nd vacancy (2−, spin 1/2), 0.52 eV for interstitial O (−, spin 1/2), 1.82 eV for O on Nd (3−), 5.21 eV for Nd on O (4−, spin 1/2), 5.39 eV for Nd on O (3−), 2.06 eV for B on O (−), 4.31 eV for O on B (2−, spin 1/2), 5.82 eV for O on Nd (2−, spin 1/2), 5.97 eV for Nd on O (2−, spin 1/2), 8.67 eV for Nd on O (−), 8.97 eV for O on B (−) and 10.42 eV for O on Nd (−). Where a defect costs more at a greater charge, by these energies it never takes that charge with the Fermi level in the gap. For O on B (5−), O on B (4−), a lower form of Nd on O (3−) and a lower form of B on O (3−) there is only a rough estimate from PBEsol, by which each would pin the Fermi level later. Interstitial O (2−) has 2 B at 1.45 to 1.49 Å, and one O atom has moved 0.8 Å away from it.", "HSE06 often falls short in a gap this wide. DD-RSH-CAM, a hybrid whose exact exchange follows the crystal's screening in r²SCAN, puts the band edges 9.6 eV apart, by our DFT code and without spin–orbit coupling. In oxides that is often 0.5 eV or more too wide. With its edges in place of HSE06's, the same defects would give a p-type limit of 2.69 eV and an n-type limit of 3.07 eV. That can't be trusted across so large a difference, but the limits from HSE06 are probably too hopeful.", "O on Nd (3+), O on B (3+) and O on B (2+) are left out, since each doesn't hold that charge here, and takes electrons from the valence band or from distant atoms. Whether a defect holds a charge was tested only in PBEsol or r²SCAN, so a state that is left out might be held with the Fermi level between r²SCAN's band edge and HSE06's. A hole or an electron in a wide orbital that is made of a band's own states is taken to move with that band's edge from r²SCAN to HSE06. The formation energies above include that change, which is 1.72 eV for O on Nd (+, spin 1) and 0.86 eV for O on Nd (2+, spin 3/2).", "The remaining notes are on the crystal's structure and ground state.", "The crystal lies 11 meV per atom above another structure of this formula, one from the Materials Project in space group Pnma."]}, "run_times": {"this_property": ["Our DFT code, r²SCAN single point (20 atoms, 48 k-points): 6 s on 4 vCPUs (AMD EPYC).", "Our DFT code, HSE06 single point with band energies (20 atoms, 3×3×3 k-mesh, bands at 5 k-points): 58 s on 16 vCPUs (AMD EPYC).", "Our DFT code, r²SCAN single point with band energies (20 atoms, 100 k-points, bands at 4 k-points): 16 s on 4 vCPUs (AMD EPYC).", "Our DFT code, r²SCAN DFPT Γ-point phonons, permittivity and Born charges with their ground state (20 atoms, 48 k-points): 4.6 min on 16 vCPUs (AMD EPYC).", "pydefect, finite-size charge corrections, 166 runs: 1 to 3 s each on 4 vCPUs, summing to 6.5 min.", "Our DFT code, r²SCAN DFPT permittivity and Born charges with their ground state (20 atoms, 48 k-points): 57 s on 16 vCPUs (AMD EPYC).", "Our DFT code, RPA@r²SCAN dielectric matrix at one q-point with its ground state (20 atoms, 3 k-points, 847 empty bands, 150 eV screening cutoff): 12 s on 16 vCPUs (Intel Xeon).", "Our DFT code, DD-RSH-CAM single point (20 atoms, 3×3×3 k-mesh): 32 s on 16 vCPUs (Intel Xeon).", "Our DFT code, DD-RSH-CAM's screened stand-in single point with band energies (20 atoms, 3×3×3 k-mesh, bands at 5 k-points): 79 s on 16 vCPUs (Intel Xeon).", "Its runs, timed or not, include those on the perfect crystal, and any on an element, but not those behind its hull of competing phases."]}}